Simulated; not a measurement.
{"case": "B in place of Si at the interface of PtSi(110) on Si(111)", "method": "The results below are calculated by density functional theory, and not measured. Each follows the name of its functional. The learned potential PET-MAD relaxed 299 starting structures. From its lowest and displacements of the best, r²SCAN in our DFT code (PAW, 500 eV, Gaussian smearing of 0.1 eV) relaxed 34 to 0.02 eV/Å on a shifted 3×2 k-mesh, and gave the listed sites' values on 6×4. The slab has a dipole correction. Its two ends are held, at the distance that PET-MAD's relaxation or else the clean cell gave, unless r²SCAN's stress across it was over 0.3 GPa and so reset that. HSE06, also in our DFT code, ran on the whole cell at r²SCAN's structures. Its value is its difference from r²SCAN on 3×2, added to r²SCAN's. Taking that on 2×1 instead moves the energies and shifts that are given by up to 0.03 eV. For 3 of HSE06's sites our DFT code warned that a state with a gap or unpaired electrons might lie lower, which wasn't pursued. Band edges are the bulk crystal's in the same functional, placed in the cell by the potential at its atoms. For the lower density, only each region's lowest site, and any undistorted rival of a distorted one, were relaxed again by r²SCAN in a wider cell, with spin where they had it and values on 3×3. The meshes leave a change of under about 0.03 eV between the densities unresolved. A site has spin only where a moment is given. Nothing has spin–orbit coupling.", "check_against_measurements": "This method failed its check against measurements: r²SCAN missed 14 segregation and partition energies at silicides and germanides by 0.46 eV (root mean square), against 0.28 eV for guessing zero, though nearly all of those rest on one study each and about half weren't at equilibrium. Its shifts at the lowest site missed 22 measured changes in the effective barrier, mostly at unknown densities of dopant, by 0.26 eV, against 0.29 eV for guessing no change, and had the right sign for only 11 of the 15 that were 0.1 eV or more. No measurement tested the segregation energy from the semiconductor's interior, which site is lowest, the barriers themselves, or any value in HSE06 or at the lower density.", "numerical_checks": "In 24 cases at contacts, r²SCAN single points in VASP came within 0.08 eV of our DFT code's for one segregation energy each and any shift, and a finer k-mesh moved those by up to 0.04 eV. A longer search found no lower site for that energy but for a form of Se in Si that only a dense sheet can take. A slab thinner by a fifth moved four dopants' energies at one contact by up to 0.07 eV from the semiconductor's interior and 0.13 eV from the metal's.", "limits": "This is one ordered interface at 0 K, with one dopant atom in each cell. It has no steps, dislocations, vacancies, clusters or second phases, which can dominate a real sample, and nothing tests whether so much of the dopant would dissolve.", "interface": "Calculated figures here are r²SCAN's, unless another method is named. PtSi (MnP type, space group Pnma, with a = 5.61, b = 3.61 and c = 5.95 Å before straining) is laid with its (110) face on Si(111), and its [0 0 1] direction along the semiconductor's [1 0 −1]. The semiconductor has r²SCAN's own lattice, and the contact is strained to fit it, by −2.9% along that direction and −0.1% across it. That leaves it under a mean compression of 2.8 GPa, which a relaxed film lacks. That stress raises a dopant's energy inside the contact by about 0.09 eV for each 5 Å³ that it adds, and does the opposite for one that shrinks the crystal. This orientation was picked because it fits a small cell, and needn't be the one in which a real film grows. Inside the contact, atoms have relaxed 0.09 Å (root mean square) off the strained crystal's sites. The Si ends in a plane of 6 Si. The next plane has 6 Si, and the one over it 5 Pt. At the interface, 3 Si and 1 Pt lie off the contact's own sites, and are counted with it. The bonds from the semiconductor to the contact, up to 1.2 times the sum of the covalent radii, are 6 Si–Si of 2.29 to 2.46 Å. The contact lacks 1 Pt, whose site 3.7 Å over the boundary is empty. The slab has 29 Å of the semiconductor under 16 Å of the contact. The contact's far face is held on the strained crystal's sites, and is bare. Hydrogen closes every bond of the semiconductor's far face. The learned potential PET-MAD searched over where each crystal ends and how the two lie, with single atoms of Pt and Si added or removed, and r²SCAN relaxed 10 of its lowest structures. The lowest of those was taken. Short anneals with that potential then found no lower arrangement of the same atoms, and in r²SCAN another is only 0.17 eV higher. The search may have missed a lower structure, and kept only abrupt ones, so any mixing or further reaction of the two crystals is left out. The structure wasn't compared with a measured one.", "definitions": "The segregation energy is that of the cell with B on the lowest site found at the interface, less that with it on the lowest found in one side's interior, both in place of Si. It is negative where the dopant prefers the interface, which reaches from about 4.6 Å under the boundary to 3.6 Å over it. The boundary is the height at which Si, below, meets PtSi. The energies in sites count from that lowest site at the interface. Every cell is neutral and has one dopant, so in an interior too the dopants form a sheet. Its carriers can pass to the other side, 1 to 2 nm away, so that reference isn't a bulk crystal's at a set Fermi level. The shift is the doped cell's barrier for electrons less the clean cell's, from the electrostatic potential at the deep atoms of each side, so that it includes any band bending in the first 1 to 2 nm. The barrier for holes changes by as much the other way. A barrier lies between the Fermi level and a band edge of bulk Si, and is negative where the Fermi level is in that band. B was also tried in place of Pt or as an interstitial, with DFT only where the potential put that near the lowest. Sites that replace different atoms are compared at the chemical potentials that the crystals Si and PtSi set.", "dopant_density_in_1e14_per_cm2": 1.3, "segregation_energy_eV": {"from the interior of Si": {"r2SCAN": -0.81, "HSE06": -0.99}, "from the interior of PtSi": {"r2SCAN": -1.11, "HSE06": -1.19}}, "electron_barrier_shift_eV": {"r2SCAN": 0.33, "HSE06": 0.43}, "lowest_site_at_the_interface": {"relaxed_in": "r2SCAN", "place": "the first atomic layer of Si", "sort": "in place of Si", "height_over_the_boundary_A": -1.3, "neighbours": "4 Si at 1.98 to 2.09 Å", "replaces_atom": 119}, "partition_energy_eV": {"inside PtSi less inside Si": {"r2SCAN": 0.3, "HSE06": 0.2}}, "barriers_eV": {"r2SCAN": {"clean": {"for electrons": 0.39, "for holes": 0.38}, "doped": {"for electrons": 0.72, "for holes": 0.05}}, "HSE06": {"clean": {"for electrons": 0.56, "for holes": 0.59}, "doped": {"for electrons": 0.99, "for holes": 0.16}}}, "at_a_lower_density_in_r2SCAN": {"dopant_density_in_1e14_per_cm2": 0.65, "segregation_energy_eV": {"from the interior of Si": -0.76, "from the interior of PtSi": -1.15}, "electron_barrier_shift_eV": 0.21, "neighbours_at_the_interface": "4 Si at 1.99 to 2.09 Å"}, "sites": [{"relaxed_in": "r2SCAN", "place": "the interior of Si", "sort": "in place of Si", "height_over_the_boundary_A": -13.7, "neighbours": "4 Si at 2.07 to 2.09 Å", "replaces_atom": 64, "counts_as_the_interface": false, "energy_eV": {"r2SCAN": 0.81, "HSE06": 0.99}, "raises_the_upper_ends_levels_against_the_lowers_by_eV": {"r2SCAN": -0.44}}, {"relaxed_in": "r2SCAN", "place": "the sixth atomic layer of Si", "sort": "in place of Si", "height_over_the_boundary_A": -8.2, "neighbours": "4 Si at 2.07 to 2.09 Å", "replaces_atom": 78, "counts_as_the_interface": false, "energy_eV": {"r2SCAN": 0.71}, "raises_the_upper_ends_levels_against_the_lowers_by_eV": {"r2SCAN": -0.4}}, {"relaxed_in": "r2SCAN", "place": "the third atomic layer of Si", "sort": "in place of Si", "height_over_the_boundary_A": -4.4, "neighbours": "4 Si at 2.05 to 2.08 Å", "replaces_atom": 81, "counts_as_the_interface": true, "energy_eV": {"r2SCAN": 0.49, "HSE06": 0.58}, "electron_barrier_shift_eV": {"r2SCAN": 0.39, "HSE06": 0.6}}, {"relaxed_in": "r2SCAN", "place": "the second atomic layer of Si", "sort": "in place of Si", "height_over_the_boundary_A": -2.0, "neighbours": "4 Si at 2.05 to 2.08 Å", "replaces_atom": 121, "counts_as_the_interface": true, "energy_eV": {"r2SCAN": 0.36}, "electron_barrier_shift_eV": {"r2SCAN": 0.36}}, {"relaxed_in": "r2SCAN", "place": "the first atomic layer of Si", "sort": "in place of Si", "height_over_the_boundary_A": -1.3, "neighbours": "4 Si at 1.98 to 2.09 Å", "replaces_atom": 119, "counts_as_the_interface": true, "energy_eV": {"r2SCAN": 0.0, "HSE06": 0.0}, "electron_barrier_shift_eV": {"r2SCAN": 0.33, "HSE06": 0.43}}, {"relaxed_in": "r2SCAN", "place": "the first atomic layer of Si", "sort": "in place of Si", "height_over_the_boundary_A": -1.3, "neighbours": "4 Si at 2.03 to 2.09 Å", "replaces_atom": 122, "counts_as_the_interface": true, "energy_eV": {"r2SCAN": 0.26}, "electron_barrier_shift_eV": {"r2SCAN": 0.33}}, {"relaxed_in": "r2SCAN", "place": "the first atomic layer of PtSi", "sort": "in place of Si", "height_over_the_boundary_A": 1.1, "neighbours": "2 Si at 2.01 to 2.06 Å and 3 Pt at 2.12 to 2.47 Å", "replaces_atom": 120, "counts_as_the_interface": true, "energy_eV": {"r2SCAN": 0.22}, "electron_barrier_shift_eV": {"r2SCAN": 0.15}}, {"relaxed_in": "r2SCAN", "place": "the interior of PtSi", "sort": "in place of Si", "height_over_the_boundary_A": 8.9, "neighbours": "4 Pt at 2.18 to 2.30 Å", "replaces_atom": 193, "counts_as_the_interface": false, "energy_eV": {"r2SCAN": 1.18}}, {"relaxed_in": "r2SCAN", "place": "the interior of PtSi", "sort": "in place of Si", "height_over_the_boundary_A": 9.5, "neighbours": "4 Pt at 2.16 to 2.34 Å", "replaces_atom": 167, "counts_as_the_interface": false, "energy_eV": {"r2SCAN": 1.11, "HSE06": 1.19}}], "change_in_an_electrons_potential_energy": {"about": "In r²SCAN, with the dopant on that lowest site: the median over the other atoms in slices of 4 Å, against the deep atoms of Si.", "height_over_the_boundary_A": [-30, -27, -23, -18, -14, -10, -6, -2, 2, 6, 10, 14, 16], "eV": [0.0, 0.0, 0.0, 0.0, 0.01, 0.02, 0.04, -0.05, -0.29, -0.33, -0.33, -0.33, -0.33]}, "structures": {"about": "Cartesian positions in Å, both relaxed in r²SCAN. The doped one has the lowest site at the interface, and began from PET-MAD's relaxed structure. Atoms count from 1.", "cell": [[0.0, 6.6678, 0.0], [-11.5489, 0.0, 0.0], [0.0, 0.0, 61.2814]], "boundary_z": 38.18, "held_atoms": [1, 2, 8, 9, 15, 16, 22, 23, 29, 30, 36, 37, 43, 44, 45, 46, 47, 48, 179, 180, 181, 182, 183, 184, 185, 203, 204, 205, 206, 207, 208, 209], "clean": ["Si -3.852 2.207 7.995", "Si -1.927 3.318 8.755", "Si -1.927 3.312 11.110", "Si -0.002 4.423 11.896", "Si -0.003 4.419 14.253", "Si -9.627 5.529 15.039", "Si -9.627 5.525 17.397", "Si -5.777 5.540 7.995", "Si -3.852 6.652 8.755", "Si -3.852 6.646 11.109", "Si -1.927 1.089 11.896", "Si -1.927 1.085 14.253", "Si -0.003 2.195 15.039", "Si -0.003 2.191 17.397", "Si -0.002 2.207 7.995", "Si -9.627 3.318 8.755", "Si -9.627 3.312 11.110", "Si -7.702 4.423 11.896", "Si -7.702 4.419 14.253", "Si -5.777 5.529 15.039", "Si -5.777 5.525 17.396", "Si -1.927 5.540 7.995", "Si -0.002 6.652 8.755", "Si -0.002 6.646 11.110", "Si -9.627 1.089 11.896", "Si -9.627 1.085 14.253", "Si -7.702 2.195 15.039", "Si -7.702 2.191 17.397", "Si -7.702 2.207 7.995", "Si -5.777 3.318 8.755", "Si -5.777 3.312 11.109", "Si -3.852 4.423 11.896", "Si -3.852 4.419 14.253", "Si -1.927 5.529 15.039", "Si -1.928 5.524 17.397", "Si -9.627 5.540 7.995", "Si -7.702 6.652 8.755", "Si -7.702 6.646 11.109", "Si -5.777 1.089 11.896", "Si -5.777 1.085 14.253", "Si -3.852 2.195 15.040", "Si -3.852 2.191 17.397", "H -3.852 2.207 6.500", "H -5.777 5.540 6.500", "H -0.002 2.207 6.500", "H -1.927 5.540 6.500", "H -7.702 2.207 6.500", "H -9.627 5.540 6.500", "Si -7.702 6.635 18.183", "Si -7.702 6.631 20.540", "Si -5.777 1.074 21.326", "Si -5.777 1.070 23.684", "Si -3.851 2.179 24.472", "Si -3.851 2.175 26.831", "Si -1.925 3.284 27.621", "Si -1.924 3.279 29.981", "Si 0.004 4.394 30.771", "Si -11.539 4.393 33.133", "Si -9.615 5.519 33.952", "Si -9.627 3.301 18.183", "Si -9.627 3.297 20.540", "Si -7.703 4.408 21.327", "Si -7.704 4.404 23.685", "Si -5.777 5.514 24.467", "Si -5.777 5.509 26.823", "Si -3.851 6.616 27.610", "Si -3.850 6.608 29.966", "Si -1.942 1.057 30.776", "Si -1.953 1.049 33.141", "Si 0.000 2.147 33.860", "Si -3.852 6.635 18.182", "Si -3.853 6.630 20.540", "Si -1.928 1.072 21.326", "Si -1.929 1.067 23.684", "Si -0.005 2.177 24.469", "Si -0.006 2.171 26.826", "Si -9.632 3.282 27.608", "Si -9.634 3.276 29.962", "Si -7.717 4.388 30.742", "Si -7.726 4.386 33.095", "Si -5.800 5.490 33.830", "Si -5.777 3.302 18.183", "Si -5.777 3.298 20.541", "Si -3.852 4.407 21.327", "Si -3.851 4.403 23.685", "Si -1.926 5.512 24.473", "Si -1.924 5.507 26.831", "Si -0.005 6.621 27.628", "Si -0.005 6.619 29.991", "Si -9.616 1.056 30.761", "Si -9.601 1.056 33.121", "Si -7.660 2.169 33.891", "Si -0.003 6.635 18.183", "Si -0.003 6.630 20.540", "Si -9.628 1.073 21.326", "Si -9.628 1.068 23.683", "Si -7.704 2.179 24.467", "Si -7.705 2.174 26.823", "Si -5.781 3.285 27.606", "Si -5.785 3.281 29.960", "Si -3.858 4.380 30.748", "Si -3.864 4.368 33.101", "Si -1.943 5.473 33.883", "Si -1.927 3.301 18.183", "Si -1.927 3.296 20.541", "Si -0.003 4.407 21.327", "Si -0.002 4.402 23.685", "Si -9.629 5.514 24.474", "Si -9.629 5.510 26.834", "Si -7.700 6.620 27.612", "Si -7.696 6.616 29.969", "Si -5.766 1.061 30.747", "Si -5.752 1.060 33.101", "Si -3.867 2.178 33.982", "Si -9.608 5.521 36.344", "Si -7.639 -0.007 37.115", "Si -6.951 -0.052 39.418", "Si -0.013 2.095 36.195", "Si -9.594 3.217 36.851", "Si -9.608 3.187 39.135", "Si -5.817 5.487 36.163", "Si -3.903 6.565 36.942", "Si -4.335 6.084 39.184", "Si -7.605 2.176 36.253", "Si -5.792 3.370 37.217", "Si -5.982 4.201 39.527", "Si -1.959 5.430 36.228", "Si -0.075 6.554 37.040", "Si -0.489 6.509 39.362", "Si -3.883 2.185 36.387", "Si -1.878 3.214 37.075", "Si -1.465 3.092 39.383", "Pt -2.300 5.265 40.411", "Pt -11.103 1.701 40.481", "Pt -11.180 4.496 40.274", "Pt -1.723 0.755 42.190", "Si -10.027 6.392 41.382", "Si -0.925 4.777 42.452", "Si -3.075 2.366 40.935", "Pt -2.536 3.163 43.430", "Pt -11.073 6.275 43.600", "Pt -10.482 2.125 44.845", "Pt -1.793 5.397 45.136", "Si -9.821 4.526 44.544", "Si -1.192 2.918 45.481", "Si -3.062 0.546 44.104", "Si -0.095 2.467 42.759", "Pt -8.281 4.800 40.372", "Pt -5.227 1.336 40.470", "Pt -4.718 3.984 41.656", "Pt -7.609 0.552 41.910", "Si -3.901 6.458 41.647", "Si -6.941 4.788 42.402", "Si -8.968 2.427 41.285", "Pt -8.206 3.086 43.467", "Pt -5.358 6.225 43.523", "Pt -4.724 2.067 44.913", "Pt -7.555 5.384 45.150", "Si -4.067 4.538 44.557", "Si -6.956 2.919 45.561", "Si -8.841 0.473 44.016", "Si -5.951 2.148 42.805", "Pt -2.478 1.158 46.547", "Pt -11.125 4.328 46.629", "Pt -10.481 0.140 48.031", "Pt -1.800 3.454 48.199", "Si -9.838 2.607 47.628", "Si -1.174 0.973 48.625", "Si -3.079 5.241 47.151", "Si -0.178 0.328 45.985", "Pt -2.472 5.855 49.625", "Pt -11.104 2.452 49.676", "Pt -10.495 4.821 51.179", "Pt -1.780 1.503 51.172", "Si -9.821 0.681 50.695", "Si -1.231 5.729 51.818", "Si -3.085 3.313 50.243", "Si -0.193 5.005 49.117", "Pt -2.461 3.920 52.719", "Pt -11.122 0.528 52.673", "Pt -10.461 2.881 54.221", "Pt -1.799 6.273 54.267", "Si -9.849 5.413 53.706", "Si -1.187 3.741 54.781", "Si -3.072 1.388 53.234", "Si -0.204 3.002 52.306", "Pt -8.269 1.156 46.547", "Pt -5.337 4.373 46.639", "Pt -4.711 0.131 48.035", "Pt -7.574 3.476 48.182", "Si -4.054 2.616 47.614", "Si -6.973 0.978 48.618", "Si -8.885 5.240 47.133", "Si -5.983 0.302 45.994", "Pt -8.251 5.853 49.632", "Pt -5.331 2.438 49.654", "Pt -4.718 4.812 51.173", "Pt -7.555 1.508 51.166", "Si -4.046 0.677 50.688", "Si -7.005 5.729 51.817", "Si -8.861 3.320 50.239", "Si -5.976 5.006 49.134", "Pt -8.235 3.920 52.719", "Pt -5.348 0.528 52.673", "Pt -4.686 2.881 54.221", "Pt -7.574 6.273 54.267", "Si -4.074 5.413 53.706", "Si -6.962 3.741 54.781", "Si -8.847 1.388 53.234", "Si -5.978 3.001 52.304"], "doped": ["Si -3.852 2.207 8.122", "Si -1.927 3.318 8.882", "Si -1.928 3.311 11.238", "Si -0.003 4.421 12.025", "Si -0.004 4.415 14.383", "Si -9.628 5.525 15.170", "Si -9.629 5.519 17.528", "Si -5.777 5.540 8.122", "Si -3.852 6.652 8.882", "Si -3.853 6.645 11.238", "Si -1.928 1.087 12.026", "Si -1.929 1.081 14.383", "Si -0.004 2.191 15.170", "Si -0.004 2.185 17.529", "Si -0.002 2.207 8.122", "Si -9.626 3.318 8.882", "Si -9.627 3.311 11.238", "Si -7.703 4.421 12.025", "Si -7.703 4.415 14.383", "Si -5.779 5.525 15.170", "Si -5.779 5.519 17.528", "Si -1.927 5.540 8.122", "Si -0.002 6.652 8.882", "Si -0.003 6.645 11.238", "Si -9.627 1.087 12.026", "Si -9.628 1.081 14.383", "Si -7.703 2.191 15.170", "Si -7.704 2.185 17.529", "Si -7.702 2.207 8.122", "Si -5.777 3.318 8.882", "Si -5.778 3.311 11.238", "Si -3.853 4.421 12.025", "Si -3.854 4.415 14.383", "Si -1.929 5.525 15.170", "Si -1.930 5.518 17.528", "Si -9.626 5.540 8.122", "Si -7.702 6.652 8.882", "Si -7.703 6.645 11.238", "Si -5.778 1.087 12.026", "Si -5.778 1.081 14.383", "Si -3.854 2.191 15.170", "Si -3.854 2.185 17.529", "H -3.852 2.207 6.627", "H -5.777 5.540 6.627", "H -0.002 2.207 6.628", "H -1.927 5.540 6.628", "H -7.701 2.207 6.628", "H -9.626 5.540 6.628", "Si -7.704 6.629 18.315", "Si -7.705 6.623 20.673", "Si -5.779 1.065 21.459", "Si -5.779 1.059 23.817", "Si -3.855 2.169 24.606", "Si -3.855 2.163 26.965", "Si -1.929 3.272 27.754", "Si -1.928 3.267 30.113", "Si 0.002 4.379 30.895", "Si -11.532 4.370 33.252", "Si -9.621 5.477 34.110", "Si -9.629 3.295 18.316", "Si -9.630 3.289 20.675", "Si -7.705 4.400 21.462", "Si -7.706 4.395 23.821", "Si -5.779 5.504 24.606", "Si -5.778 5.499 26.964", "Si -3.856 6.610 27.761", "Si -3.856 6.607 30.123", "Si -1.935 1.052 30.925", "Si -1.933 1.050 33.294", "Si 0.028 2.144 34.029", "Si -3.854 6.628 18.314", "Si -3.855 6.622 20.672", "Si -1.931 1.064 21.459", "Si -1.932 1.057 23.817", "Si -0.008 2.167 24.602", "Si -0.010 2.160 26.959", "Si -9.634 3.266 27.743", "Si -9.638 3.253 30.098", "Si -7.722 4.371 30.872", "Si -7.743 4.359 33.223", "Si -5.816 5.473 33.947", "Si -5.779 3.295 18.316", "Si -5.780 3.290 20.675", "Si -3.854 4.399 21.462", "Si -3.854 4.393 23.821", "Si -1.931 5.504 24.611", "Si -1.931 5.498 26.972", "Si -0.009 6.611 27.763", "Si -0.008 6.606 30.126", "Si -9.619 1.032 30.906", "Si -9.605 1.023 33.269", "Si -7.703 2.165 34.079", "Si -0.005 6.628 18.315", "Si -0.006 6.622 20.673", "Si -9.630 1.064 21.459", "Si -9.631 1.058 23.817", "Si -7.706 2.168 24.600", "Si -7.708 2.161 26.956", "Si -5.784 3.273 27.741", "Si -5.790 3.267 30.095", "Si -3.863 4.370 30.879", "Si -3.870 4.359 33.230", "Si -1.937 5.462 33.987", "Si -1.929 3.295 18.316", "Si -1.930 3.289 20.674", "Si -0.006 4.399 21.462", "Si -0.007 4.393 23.822", "Si -9.632 5.504 24.611", "Si -9.633 5.497 26.972", "Si -7.703 6.608 27.748", "Si -7.701 6.600 30.105", "Si -5.783 1.054 30.902", "Si -5.788 1.058 33.265", "Si -3.874 2.161 34.095", "Si -9.619 5.247 36.507", "Si -7.739 -0.024 37.175", "Si -6.957 -0.061 39.444", "Si 0.225 2.184 36.368", "B -9.612 3.210 36.987", "Si -9.685 3.234 38.964", "Si -5.857 5.493 36.279", "Si -3.899 6.550 37.009", "Si -4.365 6.064 39.241", "Si -7.873 2.252 36.455", "Si -5.874 3.331 37.279", "Si -6.008 4.173 39.582", "Si -1.926 5.441 36.327", "Si 0.004 6.559 37.077", "Si -0.474 6.499 39.381", "Si -3.887 2.185 36.489", "Si -1.813 3.190 37.101", "Si -1.452 3.091 39.401", "Pt -2.283 5.246 40.472", "Pt -11.083 1.716 40.472", "Pt -11.155 4.497 40.293", "Pt -1.710 0.769 42.183", "Si -10.025 6.404 41.373", "Si -0.913 4.756 42.480", "Si -3.067 2.381 40.938", "Pt -2.531 3.148 43.457", "Pt -11.067 6.276 43.597", "Pt -10.474 2.120 44.854", "Pt -1.789 5.405 45.132", "Si -9.811 4.518 44.526", "Si -1.185 2.911 45.491", "Si -3.050 0.552 44.097", "Si -0.071 2.466 42.756", "Pt -8.312 4.755 40.386", "Pt -5.224 1.363 40.489", "Pt -4.718 3.977 41.701", "Pt -7.618 0.561 41.885", "Si -3.891 6.473 41.654", "Si -6.947 4.792 42.398", "Si -8.954 2.464 41.200", "Pt -8.207 3.058 43.441", "Pt -5.356 6.231 43.519", "Pt -4.724 2.053 44.926", "Pt -7.552 5.378 45.133", "Si -4.064 4.539 44.554", "Si -6.961 2.912 45.548", "Si -8.838 0.478 44.004", "Si -5.954 2.138 42.817", "Pt -2.471 1.149 46.560", "Pt -11.120 4.336 46.617", "Pt -10.476 0.134 48.039", "Pt -1.799 3.456 48.181", "Si -9.837 2.611 47.620", "Si -1.172 0.966 48.632", "Si -3.082 5.240 47.143", "Si -0.171 0.323 45.988", "Pt -2.473 5.853 49.633", "Pt -11.103 2.452 49.669", "Pt -10.495 4.817 51.174", "Pt -1.780 1.507 51.173", "Si -9.820 0.682 50.694", "Si -1.230 5.727 51.816", "Si -3.082 3.315 50.234", "Si -0.196 5.000 49.113", "Pt -2.461 3.920 52.719", "Pt -11.122 0.528 52.674", "Pt -10.461 2.881 54.221", "Pt -1.799 6.273 54.267", "Si -9.849 5.413 53.706", "Si -1.187 3.741 54.781", "Si -3.072 1.388 53.234", "Si -0.204 3.004 52.306", "Pt -8.266 1.150 46.555", "Pt -5.339 4.370 46.627", "Pt -4.709 0.125 48.039", "Pt -7.572 3.476 48.174", "Si -4.057 2.614 47.609", "Si -6.969 0.974 48.620", "Si -8.880 5.241 47.120", "Si -5.986 0.292 45.997", "Pt -8.248 5.850 49.636", "Pt -5.329 2.437 49.650", "Pt -4.718 4.809 51.174", "Pt -7.554 1.508 51.167", "Si -4.046 0.676 50.689", "Si -7.001 5.726 51.816", "Si -8.856 3.320 50.233", "Si -5.974 5.000 49.134", "Pt -8.235 3.920 52.719", "Pt -5.348 0.528 52.674", "Pt -4.686 2.881 54.221", "Pt -7.573 6.273 54.267", "Si -4.074 5.413 53.706", "Si -6.962 3.741 54.781", "Si -8.847 1.388 53.234", "Si -5.978 3.002 52.305"]}, "run_times": ["r²SCAN relaxation in our DFT code, 35 runs (210 to 211 atoms): 268 to 516 s each on 16 vCPUs (AMD EPYC, Intel Xeon).", "search of the dopant's sites with the learned potential PET-MAD (210 atoms): 1,571 s on 16 vCPUs (AMD EPYC).", "r²SCAN single point in our DFT code, 25 runs (2 to 210 atoms): 3 to 694 s each on 16 vCPUs (AMD EPYC).", "HSE06 single point in our DFT code, 5 runs (210 atoms): 311 to 386 s each on 32 vCPUs (AMD EPYC).", "HSE06 single point in our DFT code, 5 runs (210 atoms): 158 to 337 s each on 16 vCPUs (AMD EPYC).", "r²SCAN relaxation in our DFT code, 4 runs (420 atoms): 628 to 776 s each on 32 vCPUs (AMD EPYC).", "r²SCAN single point in our DFT code, 4 runs (420 atoms): 412 to 715 s each on 32 vCPUs (AMD EPYC).", "r²SCAN band edges of a bulk crystal in our DFT code, 2 runs (2 atoms): 5 s each on 16 vCPUs (AMD EPYC).", "HSE06 band edges of a bulk crystal in our DFT code (2 atoms): 7 s on 16 vCPUs (AMD EPYC)."]}